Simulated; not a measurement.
{"formula": "Rb2NbI6", "space_group": "C2/m", "property": "refractive index and optical absorption", "method": {"name": "r²SCAN+rVV10 by independent particles, moved to HSE06's gap, without excitons, local fields, phonons or spin–orbit coupling", "program": "dft", "known_error": "We have no test on magnets, and in our tests on 54 other crystals with direct gaps over 1.2 eV, it missed the refractive index measured below the gap by 3% on average."}, "notes": ["Spin–orbit coupling, which is left out, may change the gap and this spectrum.", "The onsets share the error of HSE06's gap. In our one test on a magnet of a 4d or 5d metal HSE06's gap was about 2 eV wider than the measured one, and in 44 magnetic insulators of 3d metals it missed by 0.7 eV on average.", "The remaining notes are on the crystal's structure and ground state.", "Without a U, the gap in r²SCAN+rVV10 of a compound with moments on an open d shell can be several times too narrow.", "r²SCAN+rVV10 can choose the wrong magnetic order, or give one to a crystal that really has none."], "caution": "Some of these results are doubtful; see the notes after them.", "structure": {"cell": {"a": 13.298, "b": 8.225, "c": 8.548, "beta": 128.71}, "sites": [["Rb", "4i", 0.2475, 0, 0.7292], ["Nb", "2a", 0, 0, 0], ["I", "4i", 0.2628, 0, 0.3116], ["I", "8j", 0.0343, 0.2414, 0.8013]], "relaxed_in": "r²SCAN+rVV10", "starting_structure": "a calculated one, made by putting other elements into a structure from the Materials Project or the Crystallography Open Database and relaxing it with the learned potential PET-OMat"}, "values": {"refractive_index_at_long_wavelengths": 2.24, "electronic_permittivity": 5.02, "refractive_index_at_589_nm": 2.68, "refractive_index_at_589_nm_by_polarisation": {"along b": 2.52, "along c": 2.53, "perpendicular to the bc plane": 2.96}, "birefringence_at_long_wavelengths": 0.168, "birefringence_at_589_nm": 0.445, "abbe_number": null, "onset_of_direct_absorption_at_1_per_μm_eV": 2.28, "onset_above_band_gap_eV": 0.97, "onset_of_direct_absorption_at_10_per_μm_eV": 2.37, "direct_absorption_at_589_nm_per_μm": 0.23, "efficiency_of_an_ideal_solar_cell_0.5_μm_thick_by_direct_absorption_percent": 13.6}, "ground_state": {"method": "r²SCAN+rVV10", "program": "dft", "energy_above_hull_meV_per_atom": 0, "magnetic_order": "antiferromagnetic", "kind_of_order_is_decided_in_this_method": false}, "notes_on_the_results": {"notes": ["Every transition is moved up by 0.94 eV, which makes the least direct gap 1.31 eV, as in HSE06. That is also its band gap.", "The transition across r²SCAN+rVV10's least direct gap is forbidden or nearly so: its Kane energy 2|p|²/m is under 0.01 eV. The first transition at that point whose mean Kane energy is 1 eV or more lies 1.11 eV higher.", "Direct absorption that is under 1 per μm, but can still matter in a thick piece, begins at the least direct gap of 1.31 eV.", "The polarisations' onsets lie close together: their spread, from where one reaches 1 per μm to where all do, is 0.03 eV.", "Up to 8 eV, the mean ε₂, smoothed by 0.1 eV, has peaks of 6.8 at 2.6 eV, 4.1 at 3.1 eV and 4.1 at 5.2 eV.", "Light of 589 nm lies above the direct gap, so the index there is the real part of a complex one, which we haven't tested and which can change fast with the wavelength. The mean index rises by 0.4872 from 656 to 486 nm, for an Abbe number of 3.5, which doesn't count, since the crystal absorbs at or near those wavelengths.", "Sunlight (AM1.5G) offers 35.6 mA/cm² above the band gap of 1.31 eV, of which a film 500 nm thick on a mirror, with no reflection at its front, absorbs 14.8. With only the radiative loss of a perfect absorber with that gap, a film's efficiency would be 13.6%. That is as uncertain as the absorption near the edge.", "The shift exceeds the gap that it corrects, so the strength of the absorption near the edge is uncertain. Where that absorption is strong, the index is uncertain too, even at long wavelengths. In a magnet one shift for all transitions is crude, and those within an ion's own shell, which colour many such crystals, are missing. If p, d or f levels of I form a band edge, spin–orbit coupling mixes them, which can brighten a weak or forbidden transition, though not one that parity forbids.", "The remaining notes are on the crystal's structure and ground state.", "The crystal's relaxation began in space group Fm-3m with 9 atoms in the primitive cell, and didn't keep that symmetry.", "The magnetic order is undecided, since the lowest states are too close to rank with confidence.", "The gap depends on the order: in r²SCAN+rVV10 and on the same k-points, another state, with a net moment of 1.0 μB per formula unit, has a gap that is 0.18 eV narrower.", "The ground state's band edges weren't searched for again with spin–orbit coupling, so its gap with that may be too wide."]}, "run_times": {"this_property": ["HSE06 single point with band energies (36 atoms, 6 k-points, bands at 3 k-points, spin-polarised): 4.3 min on 32 vCPUs (Intel Xeon).", "r²SCAN+rVV10 single point with independent-particle optics (36 atoms, 36 k-points, 527 bands, k·p interpolation between the k-points, spin-polarised): 10 min on 16 vCPUs (Intel Xeon).", "r²SCAN+rVV10 single point with independent-particle optics (36 atoms, 36 k-points, 1 k-point for the optics, 70 empty bands, spin-polarised): 6.8 min on 16 vCPUs (Intel Xeon).", "Together these used 6.8 vCPU-hours."]}}